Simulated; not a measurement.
{"formula": "CuCoRhF6", "space_group": "Pc", "property": "Bader charges", "method": {"name": "r²SCAN+U (U = 2.3 eV on Co), with Bader's analysis of the density", "program": "our DFT code", "known_error": "In our tests on over 100 crystals, our DFT code's and VASP's mean charges of an element differed by 0.01 e in the median, and by about 0.3 e at most, in perchlorates, where our DFT code's match a calculation with all the electrons."}, "notes": ["Sites are numbered by element in the order of the structure's list, and are given only where an element's atoms differ by 0.05 e or more.", "A Bader charge is not an oxidation state: in a salt it's usually smaller, and in an alloy it also counts how the atoms share the space.", "Our own script averages the atoms' charges, and gives any maximum of the density on a bond between two like atoms of a non-metal or metalloid to those atoms.", "Electrons between the atoms, as in an electride, count as an atom's unless the density has a maximum there.", "The remaining notes are on the crystal's structure and ground state.", "r²SCAN+U can choose the wrong magnetic order, or give one to a crystal that really has none."], "caution": "The crystal's structure or ground state is in some doubt; see the notes after the results.", "values": {"mean_charges_e": {"Cu": 1.21, "Co": 1.56, "Rh": 1.45, "F": -0.71}, "charges_of_unlike_sites_e": {"Cu1": 1.28, "Cu2": 1.14, "Rh1": 1.32, "Rh2": 1.59, "F1": -0.69, "F2": -0.74, "F3": -0.73, "F4": -0.69, "F5": -0.71, "F6": -0.7, "F7": -0.72, "F8": -0.69, "F9": -0.71, "F10": -0.69, "F11": -0.71, "F12": -0.69}, "mean_basin_volumes_Å3": {"Cu": 10.0, "Co": 9.4, "Rh": 13.7, "F": 12.5}}, "structure": {"cell": {"a": 4.699, "b": 9.38, "c": 10.721, "beta": 113.47}, "sites": [["Cu", "2a", 0, 0.1264, 0], ["Cu", "2a", 0.0155, 0.3652, 0.5064], ["Co", "2a", 0.3258, 0.126, 0.3307], ["Co", "2a", 0.3427, 0.3747, 0.8404], ["Rh", "2a", 0.6671, 0.1214, 0.6666], ["Rh", "2a", 0.6777, 0.3812, 0.1707], ["F", "2a", 0.0231, 0.2837, 0.3288], ["F", "2a", 0.0513, 0.2321, 0.8527], ["F", "2a", 0.2682, 0.0259, 0.486], ["F", "2a", 0.3331, 0.4803, 0.0132], ["F", "2a", 0.3727, 0.2732, 0.6789], ["F", "2a", 0.3783, 0.2322, 0.1743], ["F", "2a", 0.6239, 0.0226, 0.8281], ["F", "2a", 0.6386, 0.478, 0.3302], ["F", "2a", 0.6833, 0.2212, 0.4976], ["F", "2a", 0.7125, 0.2827, 0.0095], ["F", "2a", 0.971, 0.0352, 0.1626], ["F", "2a", 0.9832, 0.469, 0.6724]], "relaxed_in": "r²SCAN+U (U = 2.3 eV on Co)", "starting_structure": "a calculated one from the Alexandria database"}, "ground_state": {"method": "r²SCAN+U", "program": "our DFT code", "energy_above_hull_meV_per_atom": 92, "magnetic_order": "ferrimagnetic", "kind_of_order_is_decided_in_this_method": false}, "notes_on_the_results": {"notes": ["The remaining notes are on the crystal's structure and ground state.", "The crystal's relaxation began in space group P4_2nm with 18 atoms in the primitive cell, and didn't keep that symmetry.", "The magnetic order is undecided, since the lowest states are too close to rank with confidence.", "Against the structure on which the magnetic orders were first compared, the lowest one's relaxation strains the crystal by up to 2.6% and shifts atoms by up to 0.22 Å.", "The crystal comes out as a metal with its U, which suits insulators: a U favours moments, and an order of charges or orbitals that would open a gap can be missed.", "The ground state leaves out spin–orbit coupling, which is strong on Rh, and can change or remove the moments, and with them the order and any gap."]}, "run_times": {"this_property": ["Our DFT code, r²SCAN+U single point with Bader charges (36 atoms, 256 k-points, spin-polarised): 18 min on 16 vCPUs (AMD EPYC)."]}}